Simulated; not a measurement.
{"formula": "Rb2CoCl4", "space_group": "Pnma", "property": "surface energy and band edges", "of": {"face": "(0 0 1)", "termination": "Rb, with 2 Cl at 0.25 Å beneath it as cut", "pattern": "2 of 2 that end so"}, "method": {"name": "r²SCAN+U+rVV10 (U = 2.3 eV on Co) on a slab, with HSE06 for the band edges that are marked so", "program": "dft", "known_error": "Magnets with a gap are untested, and on ten faces of other crystals ionisation energies were on average 0.8 eV too low in r²SCAN and 0.4 eV off in HSE06, and up to 1.7 and 1.1 too low. No slab in those tests had a U."}, "notes": ["The slab was started in the crystal's magnetic order, and no other was tried at the face.", "The moments are sizes, for each element's outermost atoms, however deep those lie. Each is within a sphere whose radius is about 0.4 of its atom's shortest bond, so a change in that bond at the face changes the value by that alone.", "The cut breaks 9.1 Rb–Cl (3.29 to 3.30 Å) bonds per nm², for the two new faces together.", "In the slab's middle, the orbitals that have a U started from the crystal's own filling. Near its faces they went on from a thinner slab's, which had started from that too. The free atoms were slightly shaken. The outer ions' other fillings weren't searched, and one may lie lower.", "The slab is bare and stoichiometric. A learned potential (PET-OMat) chose its cut and starting positions, from which r²SCAN+U+rVV10 relaxed it, with its middle held. A reconstruction may have been missed.", "The remaining notes are on the crystal's structure and ground state.", "In our tests on five chlorides and bromides, the gap in r²SCAN with a U was up to 1.5 eV too narrow.", "r²SCAN+U+rVV10 can choose the wrong magnetic order, or give one to a crystal that really has none."], "caution": "Some of these results are doubtful; see the notes after them.", "structure": {"cell": {"a": 9.251, "b": 7.089, "c": 12.514}, "sites": [["Rb", "4c", 0.0189, 0.25, 0.1742], ["Rb", "4c", 0.3724, 0.25, 0.9129], ["Co", "4c", 0.2746, 0.25, 0.5754], ["Cl", "4c", 0.0184, 0.25, 0.9086], ["Cl", "4c", 0.1839, 0.25, 0.4068], ["Cl", "8d", 0.1767, 0.5064, 0.6538]], "relaxed_in": "r²SCAN+U+rVV10 (U = 2.3 eV on Co)", "starting_structure": "a calculated one from the Materials Project", "slab": {"atoms": 56, "thickness_A": 25.0, "surface_cell": {"a": 7.09, "b": 9.25, "gamma": 90.0}}}, "values": {"surface_energy_J_per_m2": 0.18, "ionisation_energy_eV": 6.15, "electron_affinity_eV": 2.61, "ionisation_energy_hse06_eV": 6.61, "electron_affinity_hse06_eV": 2.07, "gap_at_face_eV": 3.54, "tensile_surface_stress_averaged_over_directions_N_per_m": 0.0, "outer_atoms_move_out_from_slab_middle_A": {"Rb": -0.08}, "moment_within_spheres_of_topmost_atoms_μB": {"Co": 2.56}, "their_moment_within_spheres_in_the_crystal_μB": {"Co": 2.56}}, "ground_state": {"method": "r²SCAN+U+rVV10", "program": "dft", "energy_above_hull_meV_per_atom": 1, "magnetic_order": "ferrimagnetic", "kind_of_order_is_decided_in_this_method": false}, "notes_on_the_results": {"notes": ["In HSE06 the crystal and the slab may have their open shells in different states, so its band edges are less sure.", "Another cut of this face gives 0.18 J/m².", "The remaining notes are on the crystal's structure and ground state.", "The crystal's relaxation began in space group Pna2_1 with 28 atoms in the primitive cell, and ended within 0.03 Å of the higher symmetry of space group Pnma.", "The magnetic order is undecided, since the lowest states are too close to rank with confidence.", "The gap depends on the order: in r²SCAN+U+rVV10 and on the same k-points, another state, with opposed spins and no net moment, has a gap that is 0.07 eV wider."]}, "run_times": {"this_property": ["The learned potential PET-OMat, first guess at the structure, which DFT may not use (28 atoms): 14 s on 4 vCPUs (AMD EPYC).", "The learned potential PET-OMat, screening and relaxations of candidate slabs, 4 runs: from 1.8 min (at most 96 atoms, 1 face) to 17 min (at most 96 atoms, 13 faces) on 16 vCPUs (AMD EPYC), summing to 30 min.", "r²SCAN+U+rVV10 relaxation in a fixed cell, 12 runs (spin-polarised): from 50 s (28 atoms, 18 k-points, 4 steps) to 7.5 min (84 atoms, 6 k-points, cell with vacuum, 8 steps) on 16 vCPUs (AMD EPYC), summing to 28 min.", "r²SCAN+U+rVV10 single point, 14 runs (spin-polarised): from 19 s (28 atoms, 4 k-points, cell with vacuum) to 2.9 min (84 atoms, 6 k-points, cell with vacuum) on 16 vCPUs (AMD EPYC), summing to 14 min.", "r²SCAN+U+rVV10 single point with band energies, 6 runs (spin-polarised): from 10 s (28 atoms, 8 k-points, bands at 1 k-point) to 6.4 min (84 atoms, 6 k-points, bands at 17 k-points, cell with vacuum) on 16 vCPUs (AMD EPYC), summing to 20 min.", "HSE06 single point with band energies (28 atoms, 8 k-points, bands at 1 k-point, spin-polarised): 56 s on 32 vCPUs (Intel Xeon).", "HSE06 single point, 2 runs (28 atoms, 4 k-points, spin-polarised, cell with vacuum): 14 to 16 min each on 16 vCPUs (AMD EPYC).", "Together these used 33 vCPU-hours.", "These runs were for 5 cuts of its faces together."]}}